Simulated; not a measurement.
{"formula": "Hg3HfTe2F6", "space_group": "P-3m1", "property": "effective masses", "method": {"name": "r²SCAN+rVV10 without spin–orbit coupling or phonons, as the bare bands' conductivity masses, averaged over each edge's carriers at 300 K", "program": "The DFT code and BoltzTraP2 26.3.1", "known_error": "In our tests against HSE06 with spin–orbit coupling, r²SCAN's mean masses were 8% off for the electrons of 12 semiconductors and 13% off for the holes of nine, which were mostly too light."}, "notes": ["A carrier's mass is the harmonic mean over directions.", "The distance to the next band is the least at one k-point, among the states within 0.1 eV of the edge.", "Spin–orbit coupling on its heavy atoms can change the masses markedly.", "Coordinates of k are in the reciprocal axes of the conventional cell.", "The remaining notes are on the crystal's structure and ground state.", "The gap of a halide in r²SCAN+rVV10 is typically 25 to 35% too narrow, by our tests."], "caution": "Some of these results are doubtful; see the notes after them.", "values": {"electron_mass_mₑ": 0.61, "electron_masses_by_direction_mₑ": {"in the ab plane": 0.53, "along c": 0.87}, "electron_density_of_states_mass_mₑ": 0.85, "effective_density_of_conduction_states_at_300_K_per_cm3": 2e+19, "conduction_bottom_at": "near k = (0, 0, 0.06)", "distance_to_the_next_conduction_band_eV": 1.06, "hole_mass_mₑ": 1.4, "hole_masses_by_direction_mₑ": {"in the ab plane": 2.4, "along c": 0.76}, "hole_density_of_states_mass_mₑ": 3.0, "effective_density_of_valence_states_at_300_K_per_cm3": 1.3e+20, "valence_top_at": "M", "distance_to_the_next_valence_band_eV": 0.0}, "structure": {"cell": {"a": 7.949, "c": 4.666}, "sites": [["Hg", "3e", 0.5, 0, 0], ["Hf", "1b", 0, 0, 0.5], ["Te", "2d", "1/3", "2/3", 0.2883], ["F", "6i", 0.121, 0.879, 0.2619]], "relaxed_in": "r²SCAN+rVV10", "starting_structure": "a calculated one, made by putting other elements into a structure from the Materials Project or the Crystallography Open Database and relaxing it with the learned potential PET-OMat"}, "ground_state": {"method": "r²SCAN+rVV10", "program": "dft", "energy_above_hull_meV_per_atom": 30, "magnetic_order": "none"}, "notes_on_the_results": {"notes": ["With spin–orbit coupling the valence top is at K, so the holes' masses may differ from these.", "The remaining notes are on the crystal's structure and ground state.", "The crystal's relaxation moved far from the starting structure."]}, "run_times": {"this_property": ["r²SCAN+rVV10 single point with band energies, 2 runs (12 atoms, 36 k-points): 12 s (bands at 1 k-point) and 17 s (bands at 31 k-points) on 4 vCPUs (Intel Xeon).", "r²SCAN+rVV10 single point with band energies, 5 runs (12 atoms, 36 k-points): from 8 s (bands at 124 k-points) to 21 s (bands at 320 k-points) on 16 vCPUs (AMD EPYC), summing to 75 s.", "BoltzTraP2, band interpolation and Boltzmann transport (12 atoms, 5 bands, 571 irreducible k-points): 13 s on 4 vCPUs (Intel Xeon).", "Together these used 23 vCPU-minutes."]}}